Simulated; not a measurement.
{"formula": "Ba4PbTi3O12", "space_group": "Im-3m", "property": "orbital make-up of the electronic states", "method": {"name": "r²SCAN, with Löwdin's projections of the states", "program": "our DFT code", "known_error": "In our tests on 61 crystals, our DFT code and VASP agreed within 0.05 eV on a centre and 1 point on a share nine times in ten, but another choice of orbitals often changes a share by 10 to 60% of itself, and typically moves a centre by 0.1 eV, or by 0.3 for an early metal's d and 0.7 for a metal's p."}, "notes": ["Our DFT code projects the states on free atoms' orbitals, made orthogonal by Löwdin's method, and our own script averages over energy, so counts and shares are approximate.", "A shell's centre is the mean energy of the middle 80% of its filled states, over all its element's atoms, and its marks are the means around their 10% and 90% points. Its count includes its share of the bonds, so a formally empty shell has one too.", "What a shell has below the lowest energy that is counted, as in the 2s bands of N, O and F, is left out, so its count can be short.", "Energies are from the valence-band top, and states are counted down to −12 eV, or −17 for Ba 5p and Pb 6s. A shell may have gaps between its marks, so its centre is a mean and needn't be a level. Weight in a distant band can pull a mark far out, and the centre too.", "The shares of the highest filled and the lowest empty state are means over any states that are degenerate with them. Those within 0.3 eV can differ, since a flatter band nearby can outweigh that state.", "The rest of the states lies in shells that aren't named, such as most elements' outer s, or in no orbital, as between the atoms. Most metals' empty p shells aren't projected on, so their neighbours' counts and shares take in part of that weight.", "The empty d shell of Ba is projected on for the shares, and not for the counts.", "The d shell of Ba is wide enough to take in part of the neighbours' states, so its weight in the filled states can be too high.", "These states are calculated without spin–orbit coupling, which would split Ba 5p and Pb 6p.", "The remaining notes are on the crystal's structure and ground state.", "The gap in r²SCAN is typically 20 to 30% too narrow, by our tests."], "values": {"filled_shells": {"Ba 5p": {"electrons_per_atom": 5.9, "centre_eV": -10.27, "lower_mark_eV": -10.6, "upper_mark_eV": -8.8}, "Pb 6s": {"electrons_per_atom": 0.8, "centre_eV": -7.66, "lower_mark_eV": -7.8, "upper_mark_eV": -7.1}, "Pb 6p": {"electrons_per_atom": 0.9, "centre_eV": -4.16, "lower_mark_eV": -6.7, "upper_mark_eV": -2.2}, "Ti 3d": {"electrons_per_atom": 2.0, "centre_eV": -2.81, "lower_mark_eV": -4.3, "upper_mark_eV": -1.6}, "O 2p": {"electrons_per_atom": 5.1, "centre_eV": -1.92, "lower_mark_eV": -4.0, "upper_mark_eV": -0.4}}, "shares_within_0.3_eV_of_the_valence_band_top_percent": {"O 2p": 95, "Ba 5d": 2, "Ti 3d": 1, "the rest": 2}, "shares_within_0.3_eV_of_the_conduction_band_bottom_percent": {"Pb 6s": 33, "Ti 3d": 30, "O 2p": 21, "the rest": 15}, "shares_of_the_highest_filled_state_percent": {"O 2p": 98, "Ti 3d": 1, "the rest": 1}, "shares_of_the_lowest_empty_state_percent": {"Ti 3d": 34, "Pb 6s": 33, "O 2p": 17, "the rest": 16}}, "structure": {"cell": {"a": 8.13}, "sites": [["Ba", "8c", 0.25, 0.25, 0.25], ["Pb", "2a", 0, 0, 0], ["Ti", "6b", 0, 0.5, 0.5], ["O", "12d", 0.25, 0, 0.5], ["O", "12e", 0.2628, 0, 0]], "relaxed_in": "r²SCAN", "starting_structure": "a calculated one from the Alexandria database"}, "ground_state": {"method": "r²SCAN", "program": "our DFT code", "energy_above_hull_meV_per_atom": 20, "magnetic_order": "none"}, "notes_on_the_results": {"notes": ["The highest energy at which Ba 5p holds most of the states is −9.89 eV, and the next band begins 1.90 eV above that."]}, "run_times": {"this_property": ["Our DFT code, r²SCAN single point with density of states, 2 runs (20 atoms, 5×5×5 k-mesh, 10×10×10 k-mesh for the density of states): 16 to 18 s each on 16 vCPUs.", "Of these, the runs added for the analysis of the shells (methods run: r²SCAN) used 4.3 vCPU-minutes.", "Of these, the runs added for the analysis of the band edges (methods run: r²SCAN) used 4.8 vCPU-minutes.", "A calculation may also rest on runs that weren't added for it."]}}